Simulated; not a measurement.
{"formula": "Rb3CoF6", "space_group": "P-1", "property": "electric field gradients and quadrupole couplings", "method": {"name": "r²SCAN+U (U = 2.3 eV on Co)", "program": "dft", "known_error": "In our tests on 74 crystals, none a known magnet or with a U, 83 quadrupole couplings lay typically 10% from the measured ones, but small ones can be far off, and in four salts with nearly degenerate d orbitals Fe's Mössbauer splittings were mostly 1.6 to 3 times too large."}, "notes": ["The gradients are for atoms at rest. Vzz is the tensor's principal value of largest size. A coupling is the size of eQVzz/h, for the isotope's tabulated quadrupole moment Q (Stone, IAEA, INDC(NDS)-0833, 2021). A site's number counts its element's sites in the structure's order.", "The gradients are those of the magnetic state, whose order, uneven filling of the orbitals or slight distortion can give a site a gradient or an asymmetry that the structure's symmetry forbids. Where it makes a site's atoms differ, the largest is given. An NQR line leaves out the hyperfine field of that order, which would split it.", "The remaining notes are on the crystal's structure and ground state.", "In our tests on five chlorides and bromides, the gap in r²SCAN with a U was up to 1.5 eV too narrow. We have tested no fluoride, whose gap may be several eV too narrow.", "r²SCAN+U can choose the wrong magnetic order, or give one to a crystal that really has none.", "With a U, an order of the d orbitals can distort a crystal far more than it really does."], "caution": "Some of these results are doubtful; see the notes after them.", "values": {"sites": {"Rb1": {"Vzz_1e21_V_per_m2": -2.78, "asymmetry": 0.81, "isotope": "87Rb", "quadrupole_coupling_size_MHz": 8.98, "highest_NQR_line_MHz": 4.96}, "Rb2": {"Vzz_1e21_V_per_m2": -2.56, "asymmetry": 0.38, "isotope": "87Rb", "quadrupole_coupling_size_MHz": 8.25, "highest_NQR_line_MHz": 4.22}, "Co": {"Vzz_1e21_V_per_m2": 23.1, "asymmetry": 0.12, "Vzz_axis": "at 37° to its shortest bond (to F)", "isotope": "59Co", "quadrupole_coupling_size_MHz": 235, "highest_NQR_line_MHz": 50.2}, "F1": {"Vzz_1e21_V_per_m2": 7.45, "asymmetry": 0.04}, "F2": {"Vzz_1e21_V_per_m2": 6.66, "asymmetry": 0.28}, "F3": {"Vzz_1e21_V_per_m2": 7.31, "asymmetry": 0.15}}}, "structure": {"cell": {"a": 6.127, "b": 6.235, "c": 6.47, "alpha": 61.33, "beta": 62.3, "gamma": 61.89}, "sites": [["Rb", "1a", 0, 0, 0], ["Rb", "2i", 0.2556, 0.2384, 0.2648], ["Co", "1h", 0.5, 0.5, 0.5], ["F", "2i", 0.2246, 0.3601, 0.6515], ["F", "2i", 0.2831, 0.7595, 0.6639], ["F", "2i", 0.3791, 0.7339, 0.2169]], "relaxed_in": "r²SCAN+U (U = 2.3 eV on Co)", "starting_structure": "a calculated one from the Materials Cloud three-dimensional crystals database, as copied in the data set Massive Atomic Diversity"}, "ground_state": {"method": "r²SCAN+U", "program": "dft", "energy_above_hull_meV_per_atom": 0, "magnetic_order": "antiferromagnetic", "kind_of_order_is_decided_in_this_method": false}, "notes_on_the_results": {"notes": ["By Löwdin's projections, Co's d orbitals hold 6.69 electrons, and dxy + dx²−y² − (dxz + dyz)/2 − dz² is +0.79, with z along the axis of Vzz. These counts move charge from anions to cations, so they compare only between sites with like neighbours, and to about 0.03 electron. A positive imbalance makes Vzz more positive, but uneven p orbitals, which aren't counted, often outweigh it.", "Where the asymmetry is near 1, Vzz's sign and axis say little.", "The remaining notes are on the crystal's structure and ground state.", "The starting structure has space group Fm-3m with 10 atoms in the primitive cell.", "The magnetic order is undecided, since the lowest states are too close to rank with confidence.", "The gap depends on the order: in r²SCAN+U and on the same k-points, another state, with a net moment of 4.0 μB per formula unit, has a gap that is 0.07 eV narrower.", "The electrons with a U may settle in several states, and this is the lowest that a search found in this cell.", "The search for the ground state also went on from the structure and moments of another calculation of this crystal, which had ended lower than its usual starts, and whose times aren't counted here. That calculation began from its own structure, in space group P-1, which may have been a measured one."]}, "run_times": {"this_property": ["r²SCAN+U single point with electric field gradients (20 atoms, 108 k-points, spin-polarised): 66 s on 16 vCPUs (Intel Xeon).", "r²SCAN+U single point (20 atoms, 108 k-points, spin-polarised): 32 s on 16 vCPUs (Intel Xeon).", "Together these used 26 vCPU-minutes."]}}